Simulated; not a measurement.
{"formula": "Zn3As2O6", "space_group": "Pbam", "property": "large polarons", "method": {"name": "r²SCAN, by Fröhlich's model and Feynman's solution of it, from the band masses, the Born charges and the vibrations at Γ", "program": "dft", "known_error": "In our tests on six simple semiconductors and halides, the electrons' coupling lay within 20% of the value that follows from measurements in five (listed by Devreese, arXiv:cond-mat/0004497) and was half of it in CuCl (whose measured phonon we took from memory), and holes, edges of d or f bands and compounds of Pb, Bi or Po weren't tested."}, "notes": ["Spin–orbit coupling is left out. Where an edge is made of the levels of As, other than s levels, it can change that carrier's mass severalfold, and the other values change with the mass.", "Masses are in electron masses, at the polar phonons' energy from each band edge, and α is the Fröhlich coupling. The model leaves out short-range forces, which can trap a carrier whatever its α.", "Here k is in the reciprocal vectors of the cell that is given.", "The remaining notes are on the crystal's structure and ground state.", "The gap in r²SCAN is typically 20 to 30% too narrow, by our tests."], "caution": "Some of these results are doubtful; see the notes after them.", "values": {"electron_frohlich_coupling": 3.37, "electron_polaron_binding_meV": 189, "electron_polaron_mass_m_e": 3.5, "hole_frohlich_coupling": 3.87, "hole_polaron_binding_meV": 218, "hole_polaron_mass_m_e": 5.8, "mean_longitudinal_polar_phonon_meV": 53}, "structure": {"cell": {"a": 6.139, "b": 14.375, "c": 7.818}, "sites": [["Zn", "4e", 0, 0, 0.1852], ["Zn", "8i", 0.067, 0.2217, 0.2844], ["As", "4g", 0.0885, 0.6254, 0], ["As", "4h", 0.2268, 0.4017, 0.5], ["O", "4g", 0.1657, 0.0614, 0], ["O", "4h", 0.164, 0.2812, 0.5], ["O", "8i", 0.0863, 0.8957, 0.3261], ["O", "8i", 0.1524, 0.6998, 0.1748]], "relaxed_in": "r²SCAN", "starting_structure": "a measured one from the Crystallography Open Database"}, "ground_state": {"method": "r²SCAN", "program": "dft", "energy_above_hull_meV_per_atom": 0, "magnetic_order": "none"}, "notes_on_the_results": {"notes": ["ε∞ is 3.23 and ε₀ is 6.70, and 1/ε∞ − 1/ε₀, as a mean over directions, is 0.160. The longitudinal polar modes that screen most lie between 20 and 96 meV. One mean stands for them only roughly.", "Electrons, at Γ: the conductivity mass is 1.6, and α uses ⟨√m⟩² = 1.6. Summed over the polar modes, α is 3.37, and with a mean phonon of 53 meV the length √(ħ/2mω) is 6.8 Å. The polaron is bound by 189 meV, and its mass is 3.5. Another valley at a point near k = (0.38, 0, 0), 0.13 eV further from the gap, is left out.", "Holes, at Γ: the conductivity mass is 2.3, and α uses ⟨√m⟩² = 2.0. Summed over the polar modes, α is 3.87, and with a mean phonon of 53 meV the length √(ħ/2mω) is 5.9 Å. The polaron is bound by 218 meV, and its mass is 5.8. So heavy a carrier, with so short a length, may really be a small polaron, which this model doesn't describe.", "Each band within 0.12 eV of an edge is calculated out to 0.4 Å⁻¹ from it, and interpolated smoothly between the calculated directions. The conductivity mass is from the carriers' mean squared speed in those bands, by Boltzmann's weights. Their kT is set to two fifths of the phonons' energy, so that a parabolic band's current would be carried at that energy.", "For the coupling and the range of masses, a band is taken as a parabola in each direction, which understates α and the polaron's mass where it flattens further out. Where it doesn't reach the phonons' energy, the parabola is fitted where it comes nearest to that, and is rough. In the coupling, a split-off band counts by its Boltzmann factor at 300 K, or is left out if it's over 0.04 eV away and flat in some direction. A polaron's mass is the conductivity mass times the factor that Feynman's whole solution gives for the ellipsoid that best fits its band."]}, "run_times": {"this_property": ["r²SCAN DFPT Γ-point phonons, permittivity and Born charges with their ground state (44 atoms, 18 k-points, further k-points of its own for the field's response): 9 s on one H100 GPU.", "r²SCAN single point with band energies, 4 runs (44 atoms, 18 k-points): from 12 s (bands at 7 k-points) to 40 s (bands at 56 k-points) on 16 vCPUs (AMD EPYC), summing to 80 s.", "Together these used 21 vCPU-minutes and 9 s of an H100."]}}